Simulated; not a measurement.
{"formula": "MoGa", "space_group": "P4/nmm", "property": "optical response and colour of a metal", "method": {"name": "r²SCAN", "program": "dft", "known_error": "In our tests on 21 metals, its reflectance near 633 nm missed the measured one by 4 percentage points in the median, but by 19 to 28 in copper, TiN and AuAl₂, and in an earlier test by 38 in VN."}, "notes": ["The spectrum is that of independent particles, without local fields or spin–orbit coupling. The free electrons' damping isn't calculated, but taken as 0.1 eV. The transitions between bands are smeared by 0.1 eV, and their lifetimes, which would smooth peaks and dips, are left out.", "A reflectance is a flat surface's at normal incidence, and the colour is that of its mirror reflection in daylight. They and ε are means over polarisations. The film is free-standing and has that mean ε, and the sunlight is AM1.5G. The sphere is far smaller than the wavelength, and a value for a range is a mean over photon energy.", "The lowest plasmon is taken as the first energy at which ε₁ rises through zero with an ε₂ under 2, or under 5 if that zero is sharp. The strongest peak of energy loss can lie far higher. Over 8 eV ε₁ often grazes zero, so the plasmon can be many eV wide, and another zero could have counted. Its energy hasn't been tested against measurement."], "structure": {"origin_choice": 2, "cell": {"a": 3.278, "c": 5.673}, "sites": [["Mo", "2c", 0.25, 0.25, 0.117], ["Ga", "2c", 0.25, 0.25, 0.6209]], "relaxed_in": "r²SCAN", "starting_structure": "a calculated one from the Alexandria database"}, "values": {"unscreened_plasma_energy_of_free_electrons_eV": 4.74, "least_unscreened_plasma_energy_over_polarisations_eV": 3.36, "polarisation_of_plasmon_and_onset": "across c", "lowest_plasmon_eV": 18.9, "interband_onset_eV": null, "reflectance_percent": {"450 nm": 56, "550 nm": 51, "633 nm": 52, "650 nm": 52}, "permittivity_at_633_nm": {"ε1": 18, "ε2": 23}, "interband_ε2": {"0.5 eV": 17, "0.75 eV": 17, "1 eV": 13, "1.25 eV": 12, "1.5 eV": 18, "2 eV": 22, "3 eV": 34, "5 eV": 14}, "colour_CIELAB": {"L*": 77, "a*": 2, "b*": -5, "C*": 5}, "sunlight_absorbed_by_an_opaque_piece_percent": 47, "daylight_through_a_10_nm_film_percent": 17, "width_of_hyperbolic_range_eV": 0.0, "absorption_of_a_small_sphere_in_water_um2_per_um3": {"400 to 700 nm": 6.1, "700 to 1350 nm": 3.9}, "mean_interband_ε2_from_800_to_2500_nm": 15}, "ground_state": {"method": "r²SCAN", "program": "dft", "energy_above_hull_meV_per_atom": 104, "magnetic_order": "none"}, "notes_on_the_results": {"notes": ["The free electrons' plasma energy is 4.74 eV (5.3 across c and 3.4 along c). The plasmon is given for light polarised across c, where the crystal conducts best. That polarisation's ε₁ first rises through zero at 1.06 eV, but with an ε₂ of 18 that is too damped to count as a plasmon. The lowest zero that is sharp, or has little loss, is the plasmon at 18.90 eV.", "Up to 8 eV, the mean ε₂ of the transitions between bands has local peaks of 21 at 0.6 eV and 34 at 3.0 eV. For light polarised across c, the ε₂ of the transitions between bands is already over 1 at 0.3 eV, the lowest energy that is looked at, so no onset is given. A clear window, in which it stays under 1 just above the plasmon, is looked for only where the plasmon lies under 5 eV.", "Between 0.5 and 5 eV, a small sphere of it in water absorbs with its most prominent peak at 1.08 eV, where its cross-section for each volume is 4.7 μm² per μm³ and ε is 1.1 + 17i for the polarisation that absorbs most. By 5 eV that cross-section has risen further, to 35. The sphere's plasmon needs ε₁ near −3.5 and a small ε₂.", "From 0.59 eV to 1.05 eV, ε₁ is negative for one polarisation and positive for another, and that is the widest of several such stretches. But to count as hyperbolic it has to be larger in size than ε₂ in both, and no such range is 0.05 eV wide. Within that stretch it comes nearest at 0.72 eV, where ε is −27 + 31i across c and 9.1 + 9.9i along c."]}, "run_times": {"this_property": ["r²SCAN single point with independent-particle optics (4 atoms, 968 k-points, 484-point k-mesh for the optics, 58 bands, k·p interpolation between the k-points): 26 s on 4 vCPUs (AMD EPYC)."]}}